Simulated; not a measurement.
{"formula": "SrHfN2", "space_group": "R-3m", "property": "point defect", "of": {"defect": "Eu on Sr's site"}, "method": {"name": "HSE06 supercell at one k-point, with the atoms held where r²SCAN left them after a search in PBEsol, and corrected for its size", "program": "VASP 6.6.1, with our DFT code for the band gap and the permittivities, and pydefect 0.10.1 for the correction", "known_error": "Levels of a 4f shell weren't checked against measurement, but in r²SCAN Eu's lay 1.1 and 2.9 eV nearer the valence band, in two crystals, than an empirical model of spectra puts them."}, "notes": ["Charges from +3 to −1 were calculated, in a supercell of 64 atoms whose images lie 9.7 Å apart. There, at one mean-value k-point, away from Γ, VASP relaxed 16 defect structures with PBEsol, and then, with r²SCAN, the best at each charge that the defect held. A relaxation stops, often at its first step in the second functional, once it is predicted to gain under 4 meV more in the first or 8 meV in the second, and that gain is counted. One that runs out of steps may have up to 50 meV left. The size correction (after Kumagai and Oba) uses a static permittivity of 39 to 143 by axis.", "Each charge's spin was set by Hund's rule.", "The remaining notes are on the crystal's structure and ground state.", "A real form can lie above another if it is made at high pressure or temperature. DFT can also misrank two forms, as r²SCAN puts rutile above anatase, and hcp Co above bcc."], "caution": "Some of these results are doubtful; see the notes after them.", "values": {"stable_charges": null, "transition_levels": null}, "structure": {"cell": {"a": 3.341, "c": 17.712}, "sites": [["Sr", "3a", 0, 0, 0], ["Hf", "3b", 0, 0, 0.5], ["N", "6c", 0, 0, 0.2328]], "relaxed_in": "r²SCAN", "starting_structure": "a calculated one from the Materials Project"}, "ground_state": {"method": "r²SCAN", "program": "our DFT code", "energy_above_hull_meV_per_atom": 17, "magnetic_order": "none"}, "notes_on_the_results": {"notes": ["VASP then ran HSE06 on three of the defect's structures and on the perfect cell, with the atoms held. Those are the states that were stable in r²SCAN or might become so, with any other spin that lay lowest in PBEsol but that neither of the two could hold, and the hybrid hasn't tested any other charge. The valence-band top is the perfect cell's highest level, moved by r²SCAN's step from its k-point to the true top, and the gap of 1.2 eV is HSE06's by our DFT code. These values leave out spin–orbit coupling, which narrows the ground state's gap by 0.04 eV.", "Its levels in HSE06 aren't settled, since not every run finished soundly.", "Counting from the valence-band top, the study from r²SCAN's energies, in the same gap, has (+1/0) at 0.89 eV.", "These further numbers aren't settled. A state at a charge of +2 isn't counted, since some of the charge is in a band. HSE06 has only that state, and so no level.", "The remaining notes are on the crystal's structure and ground state.", "The crystal lies 17 meV per atom above another structure of this formula, one from the Materials Project in space group P4/nmm.", "At its size, the gap in r²SCAN is typically 20 to 40% too narrow, by our tests, and can be under half the real one."]}, "run_times": {"this_property": ["Our DFT code, r²SCAN single point (4 atoms, 196 k-points): 7 s on 4 vCPUs (Intel Xeon).", "Our DFT code, HSE06 single point (4 atoms, 256 k-points): 21 s on 16 vCPUs (AMD EPYC).", "Our DFT code, r²SCAN single point with band energies (4 atoms, 432 k-points, bands at 4 k-points): 10 s on 4 vCPUs (Intel Xeon).", "Our DFT code, r²SCAN DFPT Γ-point phonons, permittivity and Born charges with their ground state (4 atoms, 400 k-points, 1,350-point k-mesh for the density and further k-points of its own for the field's response): 3.5 min on 4 vCPUs (AMD EPYC).", "pydefect, finite-size charge corrections, 19 runs: 2 to 3 s each on 4 vCPUs, summing to 42 s.", "Its runs, timed or not, include those on the perfect crystal, and the semilocal search for the defect's structures."]}}